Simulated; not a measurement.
{"formula": "Rb2MnU2S6", "space_group": "C2/m", "property": "plasma frequency and Fermi velocity", "method": {"name": "r²SCAN+rVV10", "program": "The DFT code and BoltzTraP2 26.3.1", "known_error": "In our tests on 28 metals, its plasma frequencies missed the measured ones by 13% in the median and were mostly too high, most of all in the magnets Fe and FeSn, at 1.7 and 2.6 times the measured."}, "notes": ["The sums over the Fermi surface are at 300 K, without spin–orbit coupling. The plasma frequency is Drude's, unscreened. All electrons are taken to have one mean free path λ, which isn't calculated. Correlations that make electrons heavier are left out.", "In reality an actinide's 5f bands are much changed by spin–orbit coupling and by correlation, which are left out, so these figures are only a rough guide wherever those bands reach the Fermi level.", "These are the figures of the magnetic order that is given, and can change much with that order.", "The remaining notes are on the crystal's structure and ground state.", "A partly filled 5f shell has several states in r²SCAN, and a calculation can end in one that is up to 0.1 eV per atom above the lowest, with another gap and another ranking of the magnetic orders.", "The ground state's moments on uranium are the spins alone, without the orbital moments that spin–orbit coupling brings. The real moments on uranium, and their order, may be quite different, or they may vanish.", "r²SCAN puts the filled 5f levels of uranium too high and the empty ones too low, which can close a gap, and then makes its magnetic order unreliable.", "r²SCAN+rVV10 can give a metal moments that are too large, or that the real one lacks, and can choose the wrong order."], "caution": "Some of these results are doubtful; see the notes after them.", "structure": {"cell": {"a": 6.815, "b": 11.812, "c": 8.07, "beta": 106.09}, "sites": [["Rb", "4g", 0, 0.1638, 0], ["Mn", "2c", 0, 0, 0.5], ["U", "4h", 0, 0.3343, 0.5], ["S", "4i", 0.2635, 0, 0.3173], ["S", "8j", 0.2264, 0.1664, 0.6874]], "relaxed_in": "r²SCAN+rVV10", "starting_structure": "a calculated one from the Alexandria database"}, "values": {"plasma_frequency_eV": 0.65, "rms_fermi_velocity_1e5_m_per_s": 1.55, "resistivity_times_mean_free_path_1e-16_ohm_m2": 187, "lowest_plasma_frequency_eV": 0.06, "highest_plasma_frequency_eV": 1.09, "resistivity_times_mean_free_path_along_best_axis_1e-16_ohm_m2": 68.7, "resistivity_times_mean_free_path_along_worst_axis_1e-16_ohm_m2": null, "spin_polarisation_of_current_percent": 100}, "ground_state": {"method": "r²SCAN+rVV10", "program": "dft", "energy_above_hull_meV_per_atom": 38, "magnetic_order": "ferromagnetic", "kind_of_order_is_decided_in_this_method": false}, "notes_on_the_results": {"notes": ["The plasma frequency is 1.09 eV along a, 0.31 along b and 0.06 normal to the ab plane, with a root mean square of 0.65.", "The resistivity times λ is 68.7 × 10⁻¹⁶ Ω m² along a, 714 along b and 13000 normal to the ab plane, with a harmonic mean of 187. A product of over 999 isn't given as a value, since it is only rough, and the k-mesh's noise can make it far too low.", "The mean plasma frequency is 0.65 eV for the majority spin and 0.00 eV for the minority spin, which add in squares. In these sums the two spins have 0.19 and 0.00 states per eV and atom. With one relaxation time, the current's spin polarisation is 100%, in favour of the majority spin.", "A plasma frequency under 0.2 eV may be mostly the k-mesh's noise.", "A check of the slopes at some points suggests that the interpolation makes the plasma frequency about 3% too low.", "Its free electrons move almost only along one direction. Such a metal often opens a gap by a Peierls distortion, which needs a larger cell or less symmetry than the relaxation allows.", "In this method it has few carriers, whose number rests on a slight overlap of the bands, so these figures are only rough.", "The remaining notes are on the crystal's structure and ground state.", "The magnetic order is undecided, since the lowest states are too close to rank with confidence.", "The ground state's bands, in r²SCAN+rVV10, touch or overlap only slightly, and that functional can close a real gap."]}, "run_times": {"this_property": ["r²SCAN+rVV10 single point with band energies, 32 runs (11 atoms, 480 k-points, spin-polarised): from 58 s (bands at 320 k-points) to 3.9 min (bands at 727 k-points) on 16 vCPUs (Intel Xeon), summing to 63 min.", "BoltzTraP2, band interpolation and Boltzmann transport, 4 runs (11 atoms, 4 bands): from 2 s (72 irreducible k-points) to 7 s (1,430 irreducible k-points) on 4 vCPUs (Intel Xeon), summing to 14 s.", "BoltzTraP2, band interpolation and Boltzmann transport, 2 runs (11 atoms, 4 bands): 37 s (3,976 irreducible k-points) and 6.6 min (11,641 irreducible k-points) on 32 vCPUs (AMD EPYC).", "Together these used 21 vCPU-hours."]}}